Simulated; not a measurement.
{"formula": "LiNbO3", "space_group": "R3c", "property": "a dopant's or impurity's charge states, levels and formation energy", "of": {"defect": "interstitial Al"}, "series": ["Guests between the atoms in LiNbO3 (R3c)", "Al between the atoms in different crystals"], "results": {"r²SCAN": {"method": {"name": "r²SCAN supercell at one k-point, searched from several starting structures in PBEsol, corrected for its size, and set against HSE06's band edges, with the energies of the states that are stable or nearly so from a larger supercell of 190 atoms", "program": "VASP 6.6.1 for the supercells and the alignment of the band edges, and our DFT code for the host's permittivities, gap in HSE06 and competing phases, with our own scripts for the search, the relaxations and the size correction", "known_error": "As it's run here, against 10 measured levels of interstitials (all in Si or Ge), this method was 0.08 eV off on average, or 7% of the gap (18% at worst), where guessing mid-gap is 27% off. Any that it didn't find in the gap (2) count as at its edge. That passed our mark. The tests of the method as it's run here weren't blind: the calculation, and our rules for which values count, were refined after results on those cases had been seen, though nothing was fitted to them. Formation energies were checked only for 8 interstitial 3d metals in Si, and were 0.43 eV (16%) from measured ones on average, and mostly too low.", "formation_energies": "They are VASP's, all raised by 0.10 eV, which is our DFT code's difference from it on single points at a charge of +3, each with its own elements. That is because VASP's PAW files here are lighter."}, "values": {"host_band_gap_in_HSE06_eV": 5.03, "stable_charges": [3, 2], "further_charges_may_be_stable": true, "transition_levels": [{"charges": "+3/+2", "above_valence_band_eV": null, "below_conduction_band_eV": null}], "formation_energy_with_fermi_level_at_valence_band_top_eV": {"+3": -10.31, "+2": null}, "formation_energy_with_fermi_level_in_mid_gap_eV": -2.76, "growth_for_these_energies": {"favours_the_defect": "most", "chemical_potentials_from_elements_at_0_K_eV": {"Al": -2.98}, "in_equilibrium_with": ["solid LiNbO₂ from the Materials Project", "solid AlNbO₄ from the Materials Project", "solid LiAl₅O₈ from the Materials Project"]}, "unpaired_electrons": {"+3": 0, "+2": 1}}, "bader_charges": {"method": "Bader's partition of r²SCAN's density in our DFT code, on VASP's structures and spins, in units of e. They are usually much smaller than formal charges.", "by_the_cell's_charge": {"+3": {"guest": 2.6, "nearest_neighbours": [{"element": "O", "count": 6, "mean_charge": -1.39, "in_the_perfect_crystal": -1.26}]}}}, "second_code": {"method": "Our DFT code repeated the stable states in r²SCAN as single points on VASP's structures and spins, with its own PAW files and its own energies of the elements. It then searched each for a lower electronic state, with the spin free and the atoms held. The structures, the band edges, any change in a larger supercell and any hydrogen-like estimate are taken from the first calculation, so those aren't checked. For a localised carrier only the closed shell at its structure was repeated, since its energy is taken from that.", "formation_energy_from_the_elements_in_mid_gap": {"VASP_eV": -5.84, "dft_eV": -5.74, "difference_as_percent": 1.7}, "search_by_charge": {"+3": "It found no state more than 0.05 eV lower."}}}, "HSE06": {"method": {"name": "HSE06 supercell at one k-point, with the atoms relaxed from where r²SCAN left them after a search in PBEsol, and corrected for its size, with r²SCAN's changes of energy in a larger supercell of 190 atoms", "program": "Our DFT code, after the semilocal runs in VASP 6.6.1, with our own scripts for the search, the relaxations and the size correction", "known_error": "As it's run here, against 9 measured levels of interstitials (all in Si or Ge), this method was 0.13 eV off on average, or 12% of the gap (28% at worst), where guessing mid-gap is 26% off. Any that it didn't find in the gap (2) count as at its edge. That missed our pass mark, since it lacked over a fifth of the levels. It gave no value for 1 more. The tests of the method as it's run here weren't blind: the calculation, and our rules for which values count, were refined after results on those cases had been seen, though nothing was fitted to them."}, "values": {"host_band_gap_eV": 5.13, "stable_charges": [3, 2, 1, 0], "further_charges_may_be_stable": true, "transition_levels": [{"charges": "+3/+2", "above_valence_band_eV": 4.41, "below_conduction_band_eV": 0.72}, {"charges": "+2/+1", "above_valence_band_eV": 5.0, "below_conduction_band_eV": 0.13}, {"charges": "+1/0", "above_valence_band_eV": null, "below_conduction_band_eV": null}], "capture_of_a_carrier": {"charge_before": 2, "captures": "hole", "zero_phonon_line_eV": 4.41, "relaxation_energy_eV": 0.71, "mean_phonon_energy_meV": 89, "huang_rhys_factor": 8.0, "classical_barrier_to_nonradiative_capture_eV": 4.85, "emission_peak_if_radiative_eV": 3.7, "emission_width_at_300_K_eV": 0.61}}}, "DD-RSH-CAM": {"method": {"name": "DD-RSH-CAM supercell at one k-point, with the atoms relaxed from where r²SCAN left them after a search in PBEsol, and corrected for its size, with r²SCAN's changes of energy in a larger supercell of 190 atoms", "program": "Our DFT code, after the semilocal runs in VASP 6.6.1, with our own scripts for the search, the relaxations and the size correction", "known_error": "As it's run here, against 9 measured levels of interstitials (all in Si or Ge), this method was 0.23 eV off on average, or 20% of the gap (54% at worst), and mostly too high, where guessing mid-gap is 26% off. Any that it didn't find in the gap (2) count as at its edge. That missed our pass mark, since it lacked over a fifth of the levels. It gave no value for 1 more. The tests of the method as it's run here weren't blind: the calculation, and our rules for which values count, were refined after results on those cases had been seen, though nothing was fitted to them."}, "values": {"host_band_gap_eV": 6.19, "stable_charges": [3, 2, 1, 0], "further_charges_may_be_stable": true, "transition_levels": [{"charges": "+3/+2", "above_valence_band_eV": 5.02, "below_conduction_band_eV": 1.18}, {"charges": "+2/+1", "above_valence_band_eV": 5.81, "below_conduction_band_eV": 0.38}, {"charges": "+1/0", "above_valence_band_eV": null, "below_conduction_band_eV": null}], "capture_of_a_carrier": {"charge_before": 2, "captures": "hole", "zero_phonon_line_eV": 5.02, "relaxation_energy_eV": 0.82, "mean_phonon_energy_meV": 93, "huang_rhys_factor": 8.9, "classical_barrier_to_nonradiative_capture_eV": 5.35, "emission_peak_if_radiative_eV": 4.19, "emission_width_at_300_K_eV": 0.67}}}}, "agreement": "The functionals r²SCAN, HSE06 and DD-RSH-CAM agree that this defect can turn positive (a donor level), but not on its charges: in r²SCAN it is stable at a charge of +3 and +2; in HSE06 and DD-RSH-CAM at +3, +2, +1 and 0. A level counts here however deep it is, and needn't dope the crystal. In r²SCAN a state at a disputed charge isn't counted, so that difference may not be real. Further charges may be stable in each. Of the levels that can be compared, (+3/+2) differs most: HSE06 and DD-RSH-CAM put it 86% and 81% of the way up their gaps, and differ by 5% of the gap. Levels that aren't settled in r²SCAN, HSE06 and DD-RSH-CAM are left out of this comparison, and may differ more. These results aren't independent: the hybrids start from r²SCAN's structures and spins, or from each other's, and try no other charge, and r²SCAN takes HSE06's band edges.", "formation_energy_from_the_elements_in_mid_gap": {"about": "The guest comes from its element at 0 K, and any atom that it replaces returns to its own, so no compound limits their chemical potentials. The Fermi level is in the middle of HSE06's gap, and each method has its own lowest charge there. The elements have r²SCAN's structures and magnetic orders in each method, but for weak moments and moves worth under 0.05 eV, and any change that r²SCAN found in a larger supercell is added in each. Unless it's noted otherwise, the r²SCAN and rev-vdW-DF2 values are VASP's, shifted by our DFT code's difference from it on single points in r²SCAN. The HSE06 value comes from the same code and supercells as its levels, with no dispersion forces. The rev-vdW-DF2 value comes from single points in VASP on r²SCAN's structures and spins, at each charge within 0.5 eV of the lowest in r²SCAN. HSE06's and rev-vdW-DF2's formation energies haven't been checked against measurements.", "r²SCAN": {"program": "VASP, shifted towards our DFT code", "charge": 3, "energy_eV": -5.74}, "HSE06": {"program": "our DFT code", "charge": 3, "energy_eV": -5.57, "by_charge_with_fermi_level_at_valence_band_top_eV": {"+3": -13.27, "+2": -8.86, "+1": -3.86}}, "rev-vdW-DF2": {"program": "VASP, shifted towards our DFT code", "charge": 3, "energy_eV": -5.31}, "agreement": {"on_the_sign": "they agree", "spread_eV": 0.43, "spread_as_percent_of_the_mean_size": 8}}, "explaining_quantities": {"about": "These are for the first supercell, and the charges that came out stable, except those whose energy is only an estimate. Each functional relaxes from the last one's structure, and stops once it's predicted to gain under 8 meV more (16 in r²SCAN, after its first step), so distances may be a few hundredths of an Å off its own minimum, or still the last one's. One k-point can split bonds that should be equal, by as much as 6% for a soft centre in a narrow gap, and so a splitting of that size doesn't show a real distortion. A guest's move off its site may be false too. Orbitals are Kohn–Sham ones at the supercell's one k-point, which misses the band edges, and count from that functional's own valence-band top with no correction for the cell's charge, so they aren't transition levels. The nearest atoms needn't all be bonded.", "host_band_edges_on_r²SCAN's_structure_with_the_mean_potentials_aligned": {"r²SCAN": {"valence_band_top_eV": 0.0, "conduction_band_bottom_eV": 3.94}, "HSE06": {"valence_band_top_eV": -0.71, "conduction_band_bottom_eV": 4.32}}, "host_static_permittivity_in_r²SCAN_principal_values": [24.3, 39.6, 39.6], "r²SCAN": {"moments_and_shares": "within VASP's atomic spheres", "by_charge": {"+3": {"nearest_atoms_Å": {"O": [1.88, 1.88, 1.89, 1.97, 1.99, 2.0]}, "largest_move_of_a_host_atom_Å": 3.04, "the_cell's_moment_μB": 0, "highest_filled_orbital": {"eV": -0.08, "percent_on_the_guest": 0}, "lowest_empty_orbital": {"eV": 3.7, "percent_on_the_guest": 0}}, "+2": {"is_settled": false, "nearest_atoms_Å": {"O": [1.88, 1.89, 1.9, 1.94, 1.97, 2.01]}, "largest_move_of_a_host_atom_Å": 3.03, "percent_of_the_trapped_carrier_on_the_guest": 0}}}, "HSE06": {"moments_and_shares": "Hirshfeld's and Voronoi's, in our DFT code", "by_charge": {"+3": {"nearest_atoms_Å": {"O": [1.9, 1.9, 1.91, 1.96, 1.98, 1.99]}, "largest_move_of_a_host_atom_Å": 3.04, "the_cell's_moment_μB": 0, "highest_filled_orbital": {"eV": -0.07, "percent_on_the_guest": 0}, "lowest_empty_orbital": {"eV": 5.0, "percent_on_the_guest": 0}}, "+2": {"nearest_atoms_Å": {"O": [1.9, 1.92, 1.92, 1.95, 1.96, 2.01]}, "largest_move_of_a_host_atom_Å": 3.04, "the_cell's_moment_μB": 1, "moment_on_the_guest_μB": 0.0, "highest_filled_orbital": {"eV": 3.81, "percent_on_the_guest": 0}, "lowest_empty_orbital": {"eV": 5.02, "percent_on_the_guest": 0}}, "+1": {"nearest_atoms_Å": {"O": [1.82, 1.83, 1.87, 1.97, 2.07, 2.12]}, "largest_move_of_a_host_atom_Å": 2.1, "the_cell's_moment_μB": 0, "highest_filled_orbital": {"eV": 3.08, "percent_on_the_guest": 0}, "lowest_empty_orbital": {"eV": 4.98, "percent_on_the_guest": 0}}}}, "DD-RSH-CAM": {"moments_and_shares": "Hirshfeld's and Voronoi's, in our DFT code", "by_charge": {"+3": {"nearest_atoms_Å": {"O": [1.91, 1.91, 1.91, 1.95, 1.97, 1.98]}, "largest_move_of_a_host_atom_Å": 3.04, "the_cell's_moment_μB": 0, "highest_filled_orbital": {"eV": -0.06, "percent_on_the_guest": 0}, "lowest_empty_orbital": {"eV": 6.07, "percent_on_the_guest": 0}}, "+2": {"nearest_atoms_Å": {"O": [1.91, 1.92, 1.92, 1.93, 1.95, 1.99]}, "largest_move_of_a_host_atom_Å": 3.04, "the_cell's_moment_μB": 1, "moment_on_the_guest_μB": 0.0, "highest_filled_orbital": {"eV": 3.83, "percent_on_the_guest": 0}, "lowest_empty_orbital": {"eV": 6.1, "percent_on_the_guest": 0}}, "+1": {"nearest_atoms_Å": {"O": [1.81, 1.82, 1.86, 1.97, 2.07, 2.12]}, "largest_move_of_a_host_atom_Å": 2.11, "the_cell's_moment_μB": 0, "highest_filled_orbital": {"eV": 3.4, "percent_on_the_guest": 0}, "lowest_empty_orbital": {"eV": 6.05, "percent_on_the_guest": 0}}}}}, "structure": {"host": {"relaxed_in": "r²SCAN", "relaxed_by": "our DFT code", "cell": {"a": 5.138, "c": 13.884}, "sites": [["Li", "6a", 0, 0, 0], ["Nb", "6a", 0, 0, 0.2181], ["O", "18b", 0.0448, 0.3435, 0.2812]], "starting_structure": "a measured one from the Crystallography Open Database"}, "defect_in_r²SCAN": {"supercell_vectors_Å": [[-5.138, -8.899, 0.0], [-10.275, 0.0, 0.0], [-5.138, -2.966, -9.256]], "the_16_nearest_atoms_from_the_guest_by_charge_Å": {"+3": [["O", 0.83, -1.47, -0.83], ["O", -1.69, -0.03, -0.82], ["O", 0.82, 1.5, -0.82], ["O", 1.47, 0.11, 1.31], ["O", -0.64, -1.35, 1.31], ["O", -0.84, 1.26, 1.31], ["Nb", -0.01, 0.0, 2.94], ["Li", -0.02, 2.95, 0.53], ["Nb", 2.62, 1.52, 0.53], ["Nb", -2.67, 1.49, 0.52], ["Nb", 0.01, -3.05, 0.56], ["O", -1.65, 2.73, -0.89], ["O", 3.22, 0.06, -0.88], ["O", -1.56, -2.89, -0.89], ["Nb", 2.56, -1.49, -1.75], ["Nb", -2.55, -1.54, -1.76]], "+2, not settled": [["O", 0.82, -1.47, -0.86], ["O", -1.69, -0.02, -0.84], ["O", 0.8, 1.51, -0.84], ["O", 1.43, 0.14, 1.31], ["O", -0.64, -1.35, 1.28], ["O", -0.86, 1.27, 1.29], ["Nb", 0.01, -0.01, 2.9], ["Li", -0.03, 2.94, 0.5], ["Nb", 2.64, 1.54, 0.47], ["Nb", 0.03, -3.07, 0.51], ["Nb", -2.69, 1.49, 0.5], ["O", 3.2, 0.03, -0.87], ["O", -1.64, 2.74, -0.91], ["O", -1.58, -2.88, -0.9], ["Nb", -2.55, -1.53, -1.77], ["Nb", 2.56, -1.51, -1.79]]}}}, "notes": {"on all the methods": ["Charges from +3 to +1 were calculated, in a supercell of 80 atoms whose images lie 10.3 Å apart. There, at one mean-value k-point, away from Γ, VASP relaxed 40 defect structures with PBEsol, and then, with r²SCAN, the best at each charge that the defect held. A relaxation stops, often at its first step in the second functional, once it is predicted to gain under 4 meV more in the first or 8 meV in the second (16 after its first step), and that gain is counted. One that runs out of steps may have up to 50 meV left. The size correction (after Kumagai and Oba) uses a static permittivity of 24 to 40 by axis. Of the structures in PBEsol, 24 began from random places, at charges of +3 and +1, and twelve of these came to no usable end. Where PBEsol left other forms near the best there, the lowest few were relaxed in r²SCAN too. Last, three in PBEsol began from the best structure of a nearby charge. That stage found no clearly lower state that is counted.", "Only its likeliest places and some random ones were calculated, so a lower one may have been missed.", "A guest that takes a host atom's site, and leaves that atom between the others, can count as this defect too, but the search often misses such forms. The values aren't compared with those of the two as separate defects, which may cost less.", "At a charge of +3 and +2 it has in effect taken one Li's site in the first supercell, so the atom without a site is the host's.", "Only the nearest neighbours are listed, so longer bonds may be left out.", "Every value leaves out spin–orbit coupling, which in r²SCAN narrows the host's gap by 0.04 eV (1%).", "The host was relaxed with its symmetry kept. On a coarser k-mesh that both codes took, VASP's gap with the supercell's PAW files differs from our DFT code's in HSE06 by −0.108 eV (−2.2%), and in DD-RSH-CAM by −0.125 eV (−2.1%). The conduction-band bottom is set by our DFT code's gap, so depths below it from VASP's cells would change by as much against VASP's own.", "DD-RSH-CAM's share of exact exchange comes from the electronic permittivity in r²SCAN, and wasn't made self-consistent. Fitted to the screening in the random-phase approximation on r²SCAN's bands, its inverse range is 1.40 Å⁻¹.", "The search can still miss a lower structure. In 91 settled defects of a random sample, twelve further random starting structures at each charge that they held lowered the least energy at some Fermi level by over 0.1 eV in 11, in r²SCAN's first supercell. The median of those falls was 0.4 eV (17% of the gap), and the largest 1.9 eV. Counting unstable charges too, 27 of 424 states fell by over 0.1 eV. This record's values include no such further random structures.", "To scale any error here, 0.1 eV is 2% of this crystal's gap in HSE06. The tests and other runs of ours that the methods' notes cite mostly used earlier builds of the programs."], "on r²SCAN": ["Aligned by the mean electrostatic potential, HSE06's valence-band top lies 0.71 eV below r²SCAN's, and its conduction-band bottom 0.38 eV above r²SCAN's, whose gap is 3.94 eV with the supercell's settings. Unless it is said below, a deep level stays put while those edges move, so its depth changes by that edge's shift.", "With r²SCAN, VASP also relaxed the states that are stable or nearly so in a larger supercell, of 190 atoms whose images lie 13.7 Å apart, and corrected them likewise. That changed their energies by −0.02 eV at +3, +0.01 eV at +2 with the electron trapped, +0.05 eV at +2 with the electron trapped in another way and −0.04 eV at +1. The results include those changes, while the structures are the first cell's. Any other charge takes the change of the nearest one that was repeated without a trapped carrier. Counting from the valence-band top, the first cell alone gave (+3/+2) at 4.23 eV; (+2/+1) not settled; (+1/0) not settled. Not all of that is settled.", "It isn't known whether the defect can turn negative.", "At a charge of +3, it has 6 O at 1.88 to 2.00 Å, and one Li atom has moved 3.0 Å away from it. At a charge of +2 the defect has the localised electron. 40% of its orbital is on one Nb, with 30% in all on two more Nb nearby. The first Nb's 6 bonds to O, of 1.93 to 2.10 Å, change by between −0.03 and +0.07 Å.", "At a charge of +1 it or the atoms near it can rearrange, but the best such structure that was found misses being stable by 0.06 eV where it comes nearest: it has 6 O at 1.81 to 2.12 Å, and one Nb atom has moved 2.1 Å away from it.", "From its element at 0 K, whatever else that would form, it costs 2.98 eV less.", "The following capture's numbers are only for information, and aren't settled, since the energy of one of its two charges isn't. At a charge of +2 the defect can capture a hole from the valence-band top, which frees 4.28 eV. The atoms then move, by 1.2 amu^½ Å in mass-weighted distance, and give 0.70 eV to phonons, so the emission peaks at 3.58 eV. That relaxation includes its change of +0.19 eV from the first supercell to the larger one in r²SCAN. Of the first supercell's 0.51 eV, 0.31 eV is the correction for the cell's size, mostly for the ions' polarisation beyond it. The motion and its forces are only those within the cell. By the forces that set off that motion, the phonons' mean energy is 79 meV, and so the Huang–Rhys factor is 8.9. That makes the band 0.55 eV wide at half its height in the cold, and 0.58 eV at 300 K. The two states' parabolas cross 4.6 eV up, which is the classical barrier to capture without light. Any error in HSE06's gap passes into these energies.", "These further numbers aren't settled. By r²SCAN's own states, at +3, +2 and +1, without the trapped one, the metastable (+2/+1) lies 1.26 eV below the conduction-band bottom, and (+3/+1) lies 0.37 eV below the conduction-band bottom.", "At a charge of +2 the electron is loosely trapped. In our tests such ones came out up to 1.1 eV deeper than in HSE06, so that charge's energy and levels aren't settled. Whether a charge more negative than +2 is stable isn't known, since that turns on an energy that this method can't give.", "These numbers aren't settled, and are only for information. With the Fermi level at the valence-band top, the formation energy came out at −6.03 eV at a charge of +2, −1.05 eV or less at +1 and 3.97 eV or less at 0. A bound isn't a run's energy, but that of the next charge with a weakly bound carrier added. A localised carrier's energy is from an orbital of the distorted cell without it, and moves with its band edge from r²SCAN to HSE06. Counted from the valence-band top, the runs put the level (+3/+2) at 4.28 eV.", "O₂ is taken as no richer than at 1000 K and 1 bar, and all else is at 0 K. With the Fermi level less than 3.44 eV above the valence-band top its energy is below zero, so it would form until it had pushed the Fermi level back.", "In such a compound of Nb, HSE06's gap may be too wide as well as too narrow, and the levels' depths err with it. The edges' error also passes into the formation energies of charged states, and of those with a shallow or localised carrier.", "The chemical potentials rest on energies at 0 K in r²SCAN, by our DFT code, of the elements, the host and any competing phases, each relaxed within its symmetry and searched for lower magnetic states in small cells. Those phases were picked from lists of known and predicted crystals by earlier calculations and learned potentials' estimates, so one may have been missed. Unmeasured cells that seem to be only the host with a little of the guest weren't counted.", "The potentials depend on a compound of which our lists have no measured structure. If it isn't really so stable, the defect would usually cost less."], "on HSE06": ["Our DFT code then relaxed the perfect cell and four of the defect's structures in HSE06, on the same lattice. The perfect cell's atoms moved by up to 0.06 Å, which gained 0.96 eV, and the defect's structures were given the same moves beforehand. The valence-band top and the gap of 5.13 eV are HSE06's by our DFT code for the crystal's own cell, whose atoms were relaxed likewise, but on a k-mesh and with its symmetry kept. That widened the gap by 0.10 eV.", "At each structure's end our DFT code searched for a lower electronic state, with the net spin free. The atoms were held in that search, so it can miss a state that is lower only once they have moved. For the states that count it found none more than 0.03 eV lower.", "With r²SCAN, VASP also relaxed the states that are stable or nearly so in a larger supercell, of 190 atoms whose images lie 13.7 Å apart, and corrected them likewise. That changed their energies by −0.02 eV at +3, +0.01 eV at +2 and −0.04 eV at +1. HSE06 wasn't run in that cell, and its energies at those charges are given the same changes. Any other charge takes the change of the nearest one that was repeated without a trapped carrier. Where its own electron is spread and not trapped, that state takes the change of the one without it.", "As the Fermi level rises through the gap, the defect's charge goes from +3 to +2, then +1, then 0. (+3/+2) lies 4.41 eV above the valence-band top and 0.72 eV below the conduction-band bottom. (+2/+1) lies 5.00 eV above the valence-band top and 0.13 eV below the conduction-band bottom. (+1/0) isn't settled: at a charge of 0, its electron might trap itself in so polar a crystal, and no distortion that would trap it was calculated. It isn't known whether the defect can turn negative.", "Counting from the valence-band top, the study from r²SCAN's energies, in HSE06's gap of 5.03 eV on r²SCAN's structure, has (+3/+2) at 4.28 eV; (+2/+1) not settled; (+1/0) not settled. That study's energy at a charge of +2 isn't plain r²SCAN's, whose self-interaction tends to spread a carrier. The trapped electron's energy is taken from its orbital, as calculated in the same structure without that carrier. Not all of that study's levels are settled.", "At a charge of +3, it has 6 O at 1.90 to 1.99 Å, and one Li atom has moved 3.0 Å away from it. At a charge of +2, with one unpaired electron and 64% of the atoms' spin on one Nb, it has 6 O at 1.90 to 2.01 Å, and one Li atom has moved 3.0 Å away from it. At a charge of +1, it has 6 O at 1.82 to 2.12 Å, and one Nb atom has moved 2.1 Å away from it.", "The defect's own relaxation in HSE06 gained 0.04 eV at +3, 0.14 eV at +2 and 0.17 eV at +1. With self-interaction taken out, the study in r²SCAN traps an electron 0.75 eV from the conduction-band bottom, at a charge of +2. Methods can differ by half an eV or more on such a carrier, even on one structure.", "At a charge of +2 the defect can capture a hole from the valence-band top, which frees 4.41 eV. The atoms then move, by 1.5 amu^½ Å in mass-weighted distance, and give 0.71 eV to phonons, so the emission peaks at 3.70 eV. Of that relaxation, 0.17 eV is the correction for the cell's size, mostly for the ions' polarisation beyond it. The motion and its forces are only those within the cell. By the forces that set off that motion, the phonons' mean energy is 89 meV, and so the Huang–Rhys factor is 8.0. That makes the band 0.59 eV wide at half its height in the cold, and 0.61 eV at 300 K. The two states' parabolas cross 4.8 eV up, which is the classical barrier to capture without light. Any error in HSE06's gap passes into these energies. Stiff modes rule the phonons' mean energy, so the Huang–Rhys factor is a lower bound. This hybrid's light, as it's calculated here, wasn't checked against measurement.", "In such a compound of Nb, HSE06's gap may be too wide as well as too narrow, and the levels' depths err with it.", "At a charge of +1 it has in effect taken one Nb's site in the first supercell, so the atom without a site is the host's."], "on DD-RSH-CAM": ["Our DFT code then relaxed the perfect cell and four of the defect's structures in DD-RSH-CAM, on the same lattice. The perfect cell's atoms moved by up to 0.08 Å, which gained 1.75 eV, and the defect's structures were given the same moves beforehand. The valence-band top and the gap of 6.19 eV are DD-RSH-CAM's by our DFT code for the crystal's own cell, whose atoms were relaxed likewise, but on a k-mesh and with its symmetry kept. That widened the gap by 0.16 eV. DD-RSH-CAM's share of exact exchange falls from 100% at short range to 20% at long range, which is the inverse of the crystal's electronic permittivity, and is half way between at 0.3 Å. Where a band edge is made of d levels whose shell isn't full, DD-RSH-CAM's gap can be far too wide: by 1 to 3 eV in the monoxides from MnO to NiO (Liu et al., 2020, J. Phys.: Condens. Matter 32, 015502). In our tests it is 0.7 eV too wide in TiO₂, whose shell is empty, and in LiCoO₂, whose cobalt has no moment, it is 6.5 eV where HSE06 gives 4.2.", "At each structure's end our DFT code searched for a lower electronic state, with the net spin free. The atoms were held in that search, so it can miss a state that is lower only once they have moved. For the states that count it found none more than 0.03 eV lower.", "With r²SCAN, VASP also relaxed the states that are stable or nearly so in a larger supercell, of 190 atoms whose images lie 13.7 Å apart, and corrected them likewise. That changed their energies by −0.02 eV at +3, +0.01 eV at +2 and −0.04 eV at +1. DD-RSH-CAM wasn't run in that cell, and its energies at those charges are given the same changes. Any other charge takes the change of the nearest one that was repeated without a trapped carrier. Where its own electron is spread and not trapped, that state takes the change of the one without it.", "As the Fermi level rises through the gap, the defect's charge goes from +3 to +2, then +1, then 0. (+3/+2) lies 5.02 eV above the valence-band top and 1.18 eV below the conduction-band bottom. (+2/+1) lies 5.81 eV above the valence-band top and 0.38 eV below the conduction-band bottom. (+1/0) isn't settled: at a charge of 0, its electron might trap itself in so polar a crystal, and no distortion that would trap it was calculated. It isn't known whether the defect can turn negative.", "Counting from the valence-band top, the study from r²SCAN's energies, in HSE06's gap of 5.0 eV, has (+3/+2) at 4.28 eV; (+2/+1) not settled; (+1/0) not settled. That puts (+3/+2) 0.75 eV below HSE06's conduction-band bottom. That study's energy at a charge of +2 isn't plain r²SCAN's, whose self-interaction tends to spread a carrier. The trapped electron's energy is taken from its orbital, as calculated in the same structure without that carrier. Not all of that study's levels are settled.", "At a charge of +3, it has 6 O at 1.91 to 1.98 Å, and one Li atom has moved 3.0 Å away from it. At a charge of +2, with one unpaired electron and 70% of the atoms' spin on one Nb, it has 6 O at 1.91 to 1.99 Å, and one Li atom has moved 3.0 Å away from it. At a charge of +1, it has 6 O at 1.81 to 2.12 Å, and one Nb atom has moved 2.1 Å away from it.", "The defect's own relaxation in DD-RSH-CAM gained 0.11 eV at +3, 0.32 eV at +2 and 0.29 eV at +1. With self-interaction taken out, the study in r²SCAN traps an electron 0.75 eV from the conduction-band bottom, at a charge of +2. Methods can differ by half an eV or more on such a carrier, even on one structure.", "At a charge of +2 the defect can capture a hole from the valence-band top, which frees 5.02 eV. The atoms then move, by 1.6 amu^½ Å in mass-weighted distance, and give 0.82 eV to phonons, so the emission peaks at 4.19 eV. Of that relaxation, 0.13 eV is the correction for the cell's size, mostly for the ions' polarisation beyond it. The motion and its forces are only those within the cell. By the forces that set off that motion, the phonons' mean energy is 93 meV, and so the Huang–Rhys factor is 8.9. That makes the band 0.65 eV wide at half its height in the cold, and 0.67 eV at 300 K. The two states' parabolas cross 5.3 eV up, which is the classical barrier to capture without light. Any error in DD-RSH-CAM's gap passes into these energies. Stiff modes rule the phonons' mean energy, so the Huang–Rhys factor is a lower bound. This hybrid's light, as it's calculated here, wasn't checked against measurement.", "At a charge of +1 it has in effect taken one Nb's site in the first supercell, so the atom without a site is the host's."]}, "run_times": ["HSE06 single point, with a search for lower states, in our DFT code, 2 runs (80 to 81 atoms): 100 to 359 s each on 8 vCPUs (AMD EPYC).", "HSE06 relaxation, with a search for lower states, in our DFT code, 5 runs (80 to 81 atoms): 281 to 3,719 s each on 8 vCPUs (AMD EPYC, Intel Xeon).", "HSE06 band edges of the host in our DFT code (10 atoms): 14 s on 16 vCPUs (AMD EPYC).", "HSE06 relaxation of the host's own cell in our DFT code (10 atoms): 31 s on 8 vCPUs (AMD EPYC).", "HSE06 band edges of the host in our DFT code (10 atoms): 104 s on 8 vCPUs (Intel Xeon).", "DD-RSH-CAM single point, with a search for lower states, in our DFT code, 2 runs (80 to 81 atoms): 213 to 384 s each on 8 vCPUs (AMD EPYC, Intel Xeon).", "DD-RSH-CAM relaxation, with a search for lower states, in our DFT code, 5 runs (80 to 81 atoms): 386 to 6,434 s each on 8 vCPUs (AMD EPYC, Intel Xeon).", "DD-RSH-CAM band edges of the host in our DFT code (10 atoms): 30 s on 16 vCPUs (AMD EPYC).", "DD-RSH-CAM relaxation of the host's own cell in our DFT code (10 atoms): 57 s on 8 vCPUs (AMD EPYC).", "DD-RSH-CAM band edges of the host in our DFT code (10 atoms): 84 s on 8 vCPUs (Intel Xeon).", "HSE06 single point of a reference in our DFT code (1 atoms): 11 s on 8 vCPUs (AMD EPYC).", "r²SCAN single point, with a search for lower states, in our DFT code, 3 runs (80 to 81 atoms): 29 to 113 s each on 8 vCPUs (AMD EPYC, Intel Xeon).", "r²SCAN single point of a reference in our DFT code (1 atoms): 3 s on 8 vCPUs (AMD EPYC)."]}